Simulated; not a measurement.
{"material": "Lu on AlSb(110)", "family": "semiconductors under one contact", "design": {"semiconductor": "AlSb", "face": "(110)", "contact": "Lu"}, "name": "Lu on AlSb(110)", "semiconductor": "AlSb", "semiconductor_face": "(110)", "contact": "Lu", "contact_structure": "hcp", "contact_space_group": "P6_3/mmc", "spin": "none, so any magnetic order is left out", "terminating_element": null, "segregated_element": null, "method": "Periodic cells of alternating semiconductor and contact, each with two interfaces and its own orientation of the contact, which takes the strain. The learned potential PET-MAD chose each cell's endings and arrangement. Our DFT code then relaxed all but the semiconductor's middle in r²SCAN (PAW, 480 eV). A barrier joins r²SCAN's Fermi level to the bulk's HSE06 band edges through the electrostatic potential in that middle, with spin–orbit coupling in the valence edge. It and the interface energy are means of the cell's two interfaces. The interface energy is against the bulk semiconductor and the strained contact, whose strain energy is the learned potential's, at the chemical potentials given, which are in the middle of any range that is left free, and against the pure element for any added atoms. That with no reservoir has each cell at the potentials that favour it least, of those that the two crystals allow. A relaxation has settled once its forces are under 0.12 eV/Å and the next step promises under 0.03 eV, or once they are under 0.35 eV/Å and two steps have gained under 0.03 eV.", "check_against_measurements": {"summary": "The calculated electron barriers were compared with 84 published values, for cleanly laid metals and a few silicides on 16 semiconductors, and their difference between two semiconductors under one contact was 0.42 eV off (root mean square), or 0.38 eV without two partly finished cases. Diamond, SiC, GaN and ZnO were then set aside, as their barriers had been 0.6 to 1.2 eV off in separate checks of changing the contact, and on the other eleven it was 0.30 eV off, against 0.58 eV for predicting none, with barriers that were 0.16 eV too low on average, and nearly 0.4 eV on ZnS, ZnTe and CdTe. The difference between two contacts on one III–V crystal was worse than predicting none, and so was that between two nitrides or other such compounds on Si or Ge. On Ge, counting a later comparison, six of the seven contacts that were calculated under 0.35 eV measure 0.49 to 0.60. The ordered alloys, InAs, GaSb, AlSb, AlP, BP, BAs, BeTe, CdSe, the polar faces of CdS, compound contacts on any of these but Si and Ge, hole barriers, interface energies and the effect of changing the face are unchecked.", "properties": {"electron barrier": {"bar": "missed, with an error in a change of 0.42 eV, against a bar of 0.40 and 1.50 for predicting no change, once two partly finished cases are counted", "least_change_taken_as_resolved": "0.45 eV"}}, "failed": {"a barrier's change between two contacts on one III–V crystal": "an error in a change of 0.22 eV, against a bar of 0.40 and 0.17 for predicting no change", "a barrier's change between two nitrides or other such compounds on Si or Ge": "an error in a change of 0.36 eV, against a bar of 0.40 and 0.26 for predicting no change"}}, "known_limit": "Where our DFT code holds a lanthanide's 4f shell in the core, it uses pslibrary's PAW files with an added f projector. That projector was set by agreement with VASP, so a repeat in VASP isn't wholly independent.", "notes": ["the 4f electrons of Lu are held in the core, as for a trivalent atom", "every interface is clean and at 0 K; the search lets the outer 3 to 4 Å of each crystal mix, which for a reactive metal can take up most or all of the contact, as that may be only 11 Å thick", "the search is short and can miss the lowest arrangement, and the barriers have no image lowering or band bending", "the k-mesh is shifted to leave out the zone's centre, so states at a band's very edge aren't sampled; a negative barrier means that the Fermi level lies in the band, and its size is rough", "VASP supplied the band edges' small steps from the k-mesh to the true extrema, and the spin–orbit shift"], "caution": "Some of these results are doubtful; see the notes after them.", "electron_barrier_eV": 0.67, "hole_barrier_eV": 0.9, "hse06_band_gap_eV": 1.57, "interface_energy_J_per_m2": -1.4, "interface_energy_with_no_reservoir_J_per_m2": -1.32, "values_are": "means over the cells", "cells_without_a_result": 0, "barrier_standard_error_eV": 0.1, "barrier_standard_error_is": "from the 0.14 eV by which such a contact's cells usually scatter", "chemical_potentials_against_the_elements_eV": {"Al": -0.27, "Sb": -0.27, "Lu": 0.0}, "cells": [{"contact_face": "(0001)", "contact_strains_percent": [1.4, -6.8], "area_angstrom2": 81.0, "formula": "Al39Lu41Sb44", "electron_barrier_eV": 0.63, "hole_barrier_eV": 0.95, "interface_energy_J_per_m2": -1.56, "rough_electron_barriers_at_the_semiconductors_upper_and_lower_faces_from_the_field_in_its_middle_eV": [0.52, 0.73], "depth_of_the_deepest_atom_whose_bonding_differs_from_the_bulks_angstrom": 4.3, "k_mesh": [4, 2, 1], "largest_force_eV_per_angstrom": 0.07, "relaxation_settled": true, "thickest_mixed_layer_angstrom": 5.9, "contact_atoms": 41, "contact_atoms_over_3.6_angstrom_from_the_semiconductors": 8, "structure_from_the_learned_potential": {"lattice_angstrom": [[0.0, 6.18, 0.0], [-13.11, 0.0, 0.0], [3.302, 1.8, 43.161]], "species": ["Lu", "Lu", "Lu", "Lu", "Lu", "Lu", "Lu", "Lu", "Al", "Sb", "Lu", "Sb", "Lu", "Lu", "Lu", "Lu", "Sb", "Al", "Lu", "Al", "Sb", "Sb", "Lu", "Lu", "Sb", "Al", "Sb", "Sb", "Al", "Sb", "Al", "Sb", "Sb", "Al", "Al", "Sb", "Sb", "Al", "Al", "Al", "Sb", "Al", "Al", "Al", "Sb", "Sb", "Sb", "Al", "Al", "Al", "Sb", "Sb", "Sb", "Al", "Al", "Al", "Sb", "Sb", "Sb", "Al", "Al", "Al", "Sb", "Sb", "Sb", "Al", "Al", "Al", "Sb", "Sb", "Sb", "Al", "Al", "Al", "Sb", "Sb", "Sb", "Al", "Al", "Sb", "Sb", "Sb", "Al", "Sb", "Sb", "Al", "Al", "Sb", "Al", "Lu", "Lu", "Sb", "Sb", "Lu", "Sb", "Lu", "Sb", "Lu", "Al", "Lu", "Lu", "Lu", "Al", "Lu", "Sb", "Al", "Al", "Sb", "Lu", "Lu", "Lu", "Lu", "Lu", "Lu", "Lu", "Lu", "Lu", "Lu", "Lu", "Lu", "Lu", "Lu", "Lu", "Lu"], "cartesian_positions_angstrom": [[-4.692, 6.091, -19.481], [-2.292, 2.548, -19.482], [-11.228, 6.088, -19.676], [-5.838, 3.039, -19.302], [-9.173, 3.209, -19.544], [-1.416, 5.648, -19.152], [-7.933, 6.259, -19.166], [-12.311, 3.074, -19.27], [-3.755, 4.171, -17.593], [-10.084, 1.415, -17.281], [-3.311, 0.995, -16.813], [-6.378, 1.594, -16.641], [-12.953, 1.041, -16.737], [-10.687, 4.43, -16.523], [-6.409, 4.733, -16.333], [-1.303, 3.968, -16.151], [-3.956, 5.082, -14.524], [-1.547, 1.476, -14.413], [-8.737, 1.638, -14.494], [-12.184, 2.704, -14.369], [-8.565, 4.704, -14.388], [-12.71, 5.446, -14.252], [-4.599, 2.151, -14.1], [-10.522, 4.84, -12.282], [-6.702, 1.517, -12.139], [-4.6, 6.012, -11.98], [-10.892, 1.774, -12.034], [-2.441, 1.532, -11.843], [-0.083, 0.334, -11.817], [-8.664, 4.752, -9.939], [-6.63, 3.004, -9.92], [-13.01, 4.657, -9.844], [-4.442, 4.567, -9.781], [-2.169, 3.195, -9.781], [-10.744, 3.122, -9.623], [-2.189, 1.555, -7.666], [-6.582, 1.56, -7.666], [-8.708, 6.137, -7.656], [-4.408, 6.199, -7.64], [-0.022, 6.188, -7.628], [-10.917, 1.472, -7.593], [-10.925, 3.09, -5.463], [-6.555, 3.09, -5.463], [-2.185, 3.09, -5.463], [-13.11, 4.635, -5.463], [-8.74, 4.635, -5.463], [-4.37, 4.635, -5.463], [-8.74, 0.0, -3.278], [-4.37, 0.0, -3.278], [-13.11, 0.0, -3.278], [-10.925, 1.545, -3.278], [-6.555, 1.545, -3.278], [-2.185, 1.545, -3.278], [-6.555, 3.09, -1.092], [-2.185, 3.09, -1.092], [-10.925, 3.09, -1.092], [-8.74, 4.635, -1.092], [-4.37, 4.635, -1.092], [0.0, 4.635, -1.092], [-4.37, 0.0, 1.092], [-13.11, 0.0, 1.092], [-8.74, 0.0, 1.092], [-6.555, 1.545, 1.092], [-2.185, 1.545, 1.092], [-10.925, 1.545, 1.092], [-2.185, 3.09, 3.278], [-10.925, 3.09, 3.278], [-6.555, 3.09, 3.278], [-4.37, 4.635, 3.278], [0.0, 4.635, 3.278], [-8.74, 4.635, 3.278], [-13.11, 0.0, 5.463], [-8.74, 0.0, 5.463], [-4.37, 0.0, 5.463], [-2.185, 1.545, 5.463], [-10.925, 1.545, 5.463], [-6.555, 1.545, 5.463], [-10.942, 3.163, 7.511], [-2.211, 3.187, 7.569], [-8.683, 4.501, 7.586], [-0.033, 4.749, 7.685], [-4.413, 4.674, 7.754], [-6.515, 2.947, 7.758], [-10.845, 1.44, 9.496], [-2.289, 1.907, 9.881], [-8.906, 5.826, 9.839], [-4.233, 0.068, 9.978], [-6.768, 1.285, 10.003], [-0.141, 0.125, 10.062], [-12.808, 3.339, 10.363], [-9.171, 1.923, 12.049], [-10.073, 4.964, 12.187], [-2.962, 5.742, 12.497], [-5.814, 6.424, 12.822], [-5.882, 3.301, 12.8], [-13.139, 5.551, 13.023], [-12.7, 2.37, 13.105], [-2.834, 2.692, 13.077], [-7.95, 1.262, 14.68], [-8.071, 4.345, 14.529], [-10.66, 0.58, 15.159], [-3.285, 5.993, 15.533], [-5.64, 2.524, 15.492], [-0.373, 3.058, 15.813], [-0.314, 6.108, 16.196], [-6.242, 6.15, 16.008], [-3.173, 2.898, 16.2], [-10.46, 3.587, 16.137], [-7.908, 2.233, 17.618], [-8.795, 5.392, 17.872], [-5.465, 4.405, 18.093], [-4.695, 1.319, 18.286], [-2.248, 4.609, 18.421], [-11.162, 1.608, 18.309], [-1.428, 1.506, 18.573], [-12.028, 4.694, 18.612], [-4.019, -0.096, 21.097], [-2.922, 2.964, 21.141], [-7.276, 0.013, 20.643], [-6.096, 3.012, 20.976], [-10.482, 0.099, 21.142], [-9.388, 3.268, 20.74], [-13.839, -0.418, 21.221], [-12.666, 2.634, 21.057]]}, "structure_relaxed_in_r2scan": {"lattice_angstrom": [[0.0, 6.18, 0.0], [-13.11, 0.0, 0.0], [3.522, 1.787, 43.352]], "species": ["Lu", "Lu", "Lu", "Lu", "Lu", "Lu", "Lu", "Lu", "Al", "Sb", "Lu", "Sb", "Lu", "Lu", "Lu", "Lu", "Sb", "Al", "Lu", "Al", "Sb", "Sb", "Lu", "Lu", "Sb", "Al", "Sb", "Sb", "Al", "Sb", "Al", "Sb", "Sb", "Al", "Al", "Sb", "Sb", "Al", "Al", "Al", "Sb", "Al", "Al", "Al", "Sb", "Sb", "Sb", "Al", "Al", "Al", "Sb", "Sb", "Sb", "Al", "Al", "Al", "Sb", "Sb", "Sb", "Al", "Al", "Al", "Sb", "Sb", "Sb", "Al", "Al", "Al", "Sb", "Sb", "Sb", "Al", "Al", "Al", "Sb", "Sb", "Sb", "Al", "Al", "Sb", "Sb", "Sb", "Al", "Sb", "Sb", "Al", "Al", "Sb", "Al", "Lu", "Lu", "Sb", "Sb", "Lu", "Sb", "Lu", "Sb", "Lu", "Al", "Lu", "Lu", "Lu", "Al", "Lu", "Sb", "Al", "Al", "Sb", "Lu", "Lu", "Lu", "Lu", "Lu", "Lu", "Lu", "Lu", "Lu", "Lu", "Lu", "Lu", "Lu", "Lu", "Lu", "Lu"], "cartesian_positions_angstrom": [[-4.791, 6.271, -19.464], [-2.391, 2.528, -19.789], [-11.323, 6.094, -19.819], [-5.991, 3.151, -19.302], [-9.329, 3.063, -19.875], [-1.525, 5.72, -19.131], [-8.053, 6.124, -19.201], [-12.481, 3.147, -19.147], [-3.733, 4.2, -17.768], [-10.067, 1.439, -17.423], [-3.287, 1.083, -16.857], [-6.352, 1.627, -16.612], [-12.873, 1.002, -16.671], [-10.684, 4.387, -16.583], [-6.318, 4.783, -16.293], [-1.399, 4.062, -16.058], [-3.929, 5.163, -14.435], [-1.592, 1.434, -14.465], [-8.775, 1.607, -14.54], [-12.173, 2.663, -14.357], [-8.552, 4.659, -14.425], [-12.605, 5.406, -14.244], [-4.565, 2.24, -14.058], [-10.483, 4.852, -12.278], [-6.713, 1.508, -12.131], [-4.605, 6.054, -11.951], [-10.797, 1.766, -11.996], [-2.403, 1.518, -11.84], [-0.018, 0.373, -11.869], [-8.655, 4.738, -9.901], [-6.611, 2.998, -9.932], [-12.984, 4.676, -9.87], [-4.428, 4.575, -9.774], [-2.144, 3.215, -9.811], [-10.743, 3.106, -9.619], [-2.175, 1.57, -7.674], [-6.562, 1.561, -7.658], [-8.694, 6.142, -7.658], [-4.386, 6.203, -7.65], [-0.004, 6.183, -7.644], [-10.904, 1.475, -7.571], [-10.925, 3.09, -5.463], [-6.555, 3.09, -5.463], [-2.185, 3.09, -5.463], [-13.11, 4.635, -5.463], [-8.74, 4.635, -5.463], [-4.37, 4.635, -5.463], [-8.74, 0.0, -3.278], [-4.37, 0.0, -3.278], [-13.11, 0.0, -3.278], [-10.925, 1.545, -3.278], [-6.555, 1.545, -3.278], [-2.185, 1.545, -3.278], [-6.555, 3.09, -1.092], [-2.185, 3.09, -1.092], [-10.925, 3.09, -1.092], [-8.74, 4.635, -1.092], [-4.37, 4.635, -1.092], [0.0, 4.635, -1.092], [-4.37, 0.0, 1.092], [-13.11, 0.0, 1.092], [-8.74, 0.0, 1.092], [-6.555, 1.545, 1.092], [-2.185, 1.545, 1.092], [-10.925, 1.545, 1.092], [-2.185, 3.09, 3.278], [-10.925, 3.09, 3.278], [-6.555, 3.09, 3.278], [-4.37, 4.635, 3.278], [0.0, 4.635, 3.278], [-8.74, 4.635, 3.278], [-13.11, 0.0, 5.463], [-8.74, 0.0, 5.463], [-4.37, 0.0, 5.463], [-2.185, 1.545, 5.463], [-10.925, 1.545, 5.463], [-6.555, 1.545, 5.463], [-11.003, 3.16, 7.524], [-2.238, 3.161, 7.608], [-8.732, 4.494, 7.559], [-0.08, 4.769, 7.695], [-4.429, 4.684, 7.748], [-6.543, 2.956, 7.744], [-10.919, 1.438, 9.517], [-2.281, 1.894, 9.925], [-8.954, 5.862, 9.782], [-4.268, 0.026, 10.035], [-6.836, 1.348, 9.947], [-0.171, 0.16, 10.117], [-12.77, 3.425, 10.422], [-9.041, 1.977, 11.963], [-10.069, 4.952, 12.113], [-2.856, 5.627, 12.644], [-5.728, 6.252, 12.733], [-5.908, 3.123, 12.828], [-13.052, 5.537, 13.084], [-12.745, 2.356, 13.129], [-2.817, 2.632, 13.14], [-7.818, 1.274, 14.557], [-8.071, 4.351, 14.491], [-10.558, 0.617, 15.136], [-3.167, 6.033, 15.63], [-5.646, 2.62, 15.578], [-0.299, 3.063, 15.88], [-0.186, 6.112, 16.3], [-6.192, 6.1, 15.957], [-3.135, 2.9, 16.237], [-10.418, 3.614, 16.151], [-7.886, 2.241, 17.562], [-8.74, 5.384, 17.817], [-5.387, 4.398, 18.121], [-4.77, 1.28, 18.226], [-2.082, 4.509, 18.461], [-11.168, 1.638, 18.277], [-1.526, 1.419, 18.658], [-11.88, 4.745, 18.759], [-3.986, 0.048, 21.101], [-2.931, 3.154, 21.341], [-7.276, -0.06, 20.6], [-6.089, 2.876, 20.885], [-10.437, 0.287, 21.286], [-9.389, 3.406, 20.886], [-13.844, -0.38, 21.357], [-12.722, 2.649, 21.036]]}}, {"contact_face": "(0001)", "contact_strains_percent": [1.4, -0.6], "area_angstrom2": 108.0, "formula": "Al51Lu71Sb53", "electron_barrier_eV": 0.71, "hole_barrier_eV": 0.86, "interface_energy_J_per_m2": -1.24, "depth_of_the_deepest_atom_whose_bonding_differs_from_the_bulks_angstrom": 4.3, "k_mesh": [4, 2, 1], "largest_force_eV_per_angstrom": 0.048, "relaxation_settled": true, "thickest_mixed_layer_angstrom": 6.3, "contact_atoms": 71, "contact_atoms_over_3.6_angstrom_from_the_semiconductors": 30, "structure_from_the_learned_potential": {"lattice_angstrom": [[0.0, 6.18, 0.0], [-17.48, 0.0, 0.0], [-5.609, -2.263, 45.233]], "species": ["Lu", "Lu", "Lu", "Lu", "Lu", "Lu", "Lu", "Lu", "Lu", "Lu", "Al", "Al", "Sb", "Sb", "Sb", "Lu", "Al", "Lu", "Lu", "Al", "Lu", "Lu", "Lu", "Sb", "Lu", "Lu", "Al", "Lu", "Lu", "Sb", "Sb", "Al", "Sb", "Sb", "Al", "Sb", "Sb", "Sb", "Al", "Al", "Al", "Al", "Sb", "Al", "Al", "Al", "Al", "Sb", "Sb", "Sb", "Sb", "Al", "Al", "Al", "Al", "Sb", "Sb", "Sb", "Sb", "Al", "Al", "Al", "Al", "Sb", "Sb", "Sb", "Sb", "Al", "Al", "Al", "Al", "Sb", "Sb", "Sb", "Sb", "Al", "Al", "Al", "Al", "Sb", "Sb", "Sb", "Sb", "Al", "Al", "Al", "Al", "Sb", "Sb", "Sb", "Sb", "Al", "Sb", "Sb", "Sb", "Al", "Al", "Al", "Sb", "Sb", "Al", "Al", "Al", "Sb", "Al", "Sb", "Sb", "Lu", "Sb", "Sb", "Lu", "Sb", "Al", "Al", "Lu", "Lu", "Sb", "Sb", "Lu", "Lu", "Al", "Sb", "Lu", "Lu", "Lu", "Lu", "Lu", "Al", "Al", "Al", "Al", "Sb", "Sb", "Al", "Sb", "Lu", "Lu", "Lu", "Lu", "Lu", "Lu", "Lu", "Lu", "Lu", "Lu", "Lu", "Lu", "Lu", "Lu", "Lu", "Lu", "Lu", "Lu", "Lu", "Lu", "Lu", "Lu", "Lu", "Lu", "Lu", "Lu", "Lu", "Lu", "Lu", "Lu", "Lu", "Lu", "Lu", "Lu", "Lu", "Lu", "Lu", "Lu", "Lu", "Lu"], "cartesian_positions_angstrom": [[-7.051, 0.53, -16.222], [-15.534, 3.937, -16.165], [-13.914, 0.742, -16.034], [-10.347, 0.735, -15.878], [-4.907, 3.076, -15.769], [-8.554, 3.61, -15.904], [-1.431, 3.886, -15.764], [-3.76, -0.004, -15.794], [-12.087, 3.834, -15.647], [0.2, 0.881, -15.652], [-15.149, 2.394, -13.879], [-2.399, 1.871, -14.033], [-6.418, 5.002, -13.794], [-12.288, 0.105, -13.521], [-1.172, 5.675, -13.26], [-7.273, 2.063, -13.253], [-10.145, 2.236, -13.085], [-15.473, 5.497, -13.102], [-9.423, 5.238, -12.992], [-4.587, 0.995, -12.9], [-3.712, 3.99, -12.591], [-12.72, 3.486, -12.345], [-0.186, 2.721, -12.358], [-14.936, 1.584, -11.285], [-2.611, 0.517, -10.733], [-6.374, 5.623, -10.82], [-5.71, 2.312, -10.785], [-11.994, 0.726, -10.542], [-8.772, 2.18, -10.267], [-17.268, 5.059, -10.04], [-9.274, 5.191, -10.023], [-1.775, 3.243, -9.909], [-12.954, 4.321, -9.512], [-4.169, 4.291, -9.457], [-15.384, 3.34, -9.376], [-6.64, 1.687, -7.851], [-10.83, 1.694, -7.774], [-2.132, 1.568, -7.707], [-4.452, 0.108, -7.635], [-12.976, 6.199, -7.582], [-17.451, 6.183, -7.594], [-8.757, 0.031, -7.576], [-15.257, 1.479, -7.511], [-10.925, 3.09, -5.463], [-6.555, 3.09, -5.463], [-2.185, 3.09, -5.463], [-15.295, 3.09, -5.463], [-13.11, 4.635, -5.463], [-8.74, 4.635, -5.463], [-4.37, 4.635, -5.463], [0.0, 4.635, -5.463], [-8.74, 0.0, -3.278], [-4.37, 0.0, -3.278], [0.0, 0.0, -3.278], [-13.11, 0.0, -3.278], [-10.925, 1.545, -3.278], [-6.555, 1.545, -3.278], [-2.185, 1.545, -3.278], [-15.295, 1.545, -3.278], [-6.555, 3.09, -1.092], [-2.185, 3.09, -1.092], [-15.295, 3.09, -1.092], [-10.925, 3.09, -1.092], [-8.74, 4.635, -1.092], [-4.37, 4.635, -1.092], [0.0, 4.635, -1.092], [-13.11, 4.635, -1.092], [-4.37, 0.0, 1.092], [0.0, 0.0, 1.092], [-13.11, 0.0, 1.092], [-8.74, 0.0, 1.092], [-6.555, 1.545, 1.092], [-2.185, 1.545, 1.092], [-15.295, 1.545, 1.092], [-10.925, 1.545, 1.092], [-2.185, 3.09, 3.278], [-15.295, 3.09, 3.278], [-10.925, 3.09, 3.278], [-6.555, 3.09, 3.278], [-4.37, 4.635, 3.278], [0.0, 4.635, 3.278], [-13.11, 4.635, 3.278], [-8.74, 4.635, 3.278], [0.0, 0.0, 5.463], [-13.11, 0.0, 5.463], [-8.74, 0.0, 5.463], [-4.37, 0.0, 5.463], [-2.185, 1.545, 5.463], [-15.295, 1.545, 5.463], [-10.925, 1.545, 5.463], [-6.555, 1.545, 5.463], [-15.294, 3.228, 7.521], [-13.007, 4.579, 7.56], [-8.719, 4.608, 7.631], [-4.372, 4.667, 7.672], [-10.864, 3.01, 7.68], [-6.55, 3.085, 7.701], [-2.244, 3.008, 7.719], [-0.127, 4.658, 7.748], [-15.392, 1.099, 9.142], [-12.976, 6.122, 9.719], [-4.437, 0.158, 9.78], [-8.803, 0.041, 9.729], [-10.915, 1.621, 9.963], [-0.231, 6.157, 10.117], [-6.654, 1.684, 10.079], [-2.273, 1.773, 10.135], [-16.97, 3.263, 10.489], [-13.928, 3.824, 11.0], [-4.718, 4.61, 11.796], [-15.125, 0.259, 11.933], [-9.316, 4.667, 11.926], [-6.996, 3.156, 12.573], [-0.115, 5.057, 12.829], [-9.934, 1.45, 12.971], [-6.871, 0.178, 13.02], [-17.23, 1.907, 13.164], [-12.73, 1.19, 13.373], [-2.472, 3.349, 13.233], [-12.106, 4.354, 13.339], [-15.235, 3.925, 13.435], [-3.956, 0.645, 13.661], [-8.854, 4.201, 14.842], [-1.482, 0.322, 15.077], [-5.737, 2.568, 15.449], [-14.281, 6.052, 15.518], [-17.168, 3.35, 15.803], [-8.828, 1.239, 15.792], [-11.167, 2.713, 15.748], [-11.105, 5.976, 15.783], [-3.824, 5.116, 15.996], [-14.07, 3.069, 16.133], [-6.538, 5.686, 16.123], [-2.624, 2.858, 16.246], [-16.811, 0.037, 16.909], [-8.905, 4.495, 18.196], [-1.83, 4.815, 18.379], [-12.328, 4.496, 18.213], [-3.925, 1.208, 18.384], [-10.73, 1.349, 18.376], [-5.3, 4.243, 18.524], [-7.284, 1.417, 18.476], [-14.381, 1.281, 18.604], [-0.574, 1.872, 18.733], [-15.648, 4.315, 18.778], [-5.551, 2.399, 21.254], [-3.729, 5.616, 21.224], [-9.005, 2.497, 21.109], [-7.228, 5.506, 21.105], [-12.502, 2.504, 21.103], [-10.651, 5.532, 21.077], [-16.007, 2.433, 21.346], [-14.083, 5.56, 21.296], [-2.164, 2.592, 21.302], [-0.218, 5.608, 21.24], [-5.522, 4.52, 23.907], [-3.764, 1.477, 23.979], [-8.944, 4.432, 23.886], [-7.255, 1.333, 23.922], [-12.429, 4.431, 23.897], [-10.723, 1.343, 23.826], [-15.997, 4.544, 23.922], [-14.208, 1.439, 23.918], [-2.002, 4.599, 23.963], [-0.25, 1.469, 23.946], [-5.553, 2.592, 26.62], [-3.846, 5.635, 26.598], [-8.992, 2.35, 26.607], [-7.355, 5.515, 26.857], [-12.367, 2.312, 26.613], [-10.724, 5.426, 26.538], [-15.915, 2.547, 26.702], [-14.255, 5.586, 26.501], [-1.887, 2.57, 26.59], [-0.229, 5.722, 26.669]]}, "structure_relaxed_in_r2scan": {"lattice_angstrom": [[0.0, 6.18, 0.0], [-17.48, 0.0, 0.0], [-5.66, -2.248, 45.359]], "species": ["Lu", "Lu", "Lu", "Lu", "Lu", "Lu", "Lu", "Lu", "Lu", "Lu", "Al", "Al", "Sb", "Sb", "Sb", "Lu", "Al", "Lu", "Lu", "Al", "Lu", "Lu", "Lu", "Sb", "Lu", "Lu", "Al", "Lu", "Lu", "Sb", "Sb", "Al", "Sb", "Sb", "Al", "Sb", "Sb", "Sb", "Al", "Al", "Al", "Al", "Sb", "Al", "Al", "Al", "Al", "Sb", "Sb", "Sb", "Sb", "Al", "Al", "Al", "Al", "Sb", "Sb", "Sb", "Sb", "Al", "Al", "Al", "Al", "Sb", "Sb", "Sb", "Sb", "Al", "Al", "Al", "Al", "Sb", "Sb", "Sb", "Sb", "Al", "Al", "Al", "Al", "Sb", "Sb", "Sb", "Sb", "Al", "Al", "Al", "Al", "Sb", "Sb", "Sb", "Sb", "Al", "Sb", "Sb", "Sb", "Al", "Al", "Al", "Sb", "Sb", "Al", "Al", "Al", "Sb", "Al", "Sb", "Sb", "Lu", "Sb", "Sb", "Lu", "Sb", "Al", "Al", "Lu", "Lu", "Sb", "Sb", "Lu", "Lu", "Al", "Sb", "Lu", "Lu", "Lu", "Lu", "Lu", "Al", "Al", "Al", "Al", "Sb", "Sb", "Al", "Sb", "Lu", "Lu", "Lu", "Lu", "Lu", "Lu", "Lu", "Lu", "Lu", "Lu", "Lu", "Lu", "Lu", "Lu", "Lu", "Lu", "Lu", "Lu", "Lu", "Lu", "Lu", "Lu", "Lu", "Lu", "Lu", "Lu", "Lu", "Lu", "Lu", "Lu", "Lu", "Lu", "Lu", "Lu", "Lu", "Lu", "Lu", "Lu", "Lu", "Lu"], "cartesian_positions_angstrom": [[-6.988, 0.546, -16.295], [-15.509, 3.964, -16.189], [-13.902, 0.74, -16.016], [-10.294, 0.722, -15.897], [-4.888, 3.032, -15.782], [-8.509, 3.623, -15.96], [-1.4, 3.812, -15.879], [-3.667, -0.034, -15.821], [-12.07, 3.838, -15.744], [0.212, 0.81, -15.713], [-15.218, 2.367, -13.894], [-2.348, 1.848, -13.999], [-6.446, 4.923, -13.908], [-12.248, 0.065, -13.553], [-1.22, 5.597, -13.356], [-7.349, 2.018, -13.278], [-10.23, 2.162, -13.005], [-15.508, 5.473, -13.15], [-9.385, 5.196, -12.968], [-4.672, 1.032, -13.14], [-3.741, 3.96, -12.617], [-12.815, 3.487, -12.404], [-0.179, 2.735, -12.263], [-14.965, 1.52, -11.299], [-2.744, 0.635, -10.925], [-6.395, 5.556, -10.951], [-5.63, 2.222, -10.881], [-11.986, 0.771, -10.572], [-8.71, 2.161, -10.27], [-17.316, 5.049, -10.036], [-9.272, 5.174, -9.985], [-1.777, 3.197, -9.784], [-12.988, 4.346, -9.578], [-4.129, 4.362, -9.556], [-15.397, 3.33, -9.441], [-6.612, 1.682, -7.815], [-10.84, 1.707, -7.783], [-2.134, 1.539, -7.659], [-4.441, 0.089, -7.67], [-12.983, 6.182, -7.599], [-17.436, 6.18, -7.609], [-8.751, 0.066, -7.563], [-15.247, 1.494, -7.525], [-10.925, 3.09, -5.463], [-6.555, 3.09, -5.463], [-2.185, 3.09, -5.463], [-15.295, 3.09, -5.463], [-13.11, 4.635, -5.463], [-8.74, 4.635, -5.463], [-4.37, 4.635, -5.463], [0.0, 4.635, -5.463], [-8.74, 0.0, -3.278], [-4.37, 0.0, -3.278], [0.0, 0.0, -3.278], [-13.11, 0.0, -3.278], [-10.925, 1.545, -3.278], [-6.555, 1.545, -3.278], [-2.185, 1.545, -3.278], [-15.295, 1.545, -3.278], [-6.555, 3.09, -1.092], [-2.185, 3.09, -1.092], [-15.295, 3.09, -1.092], [-10.925, 3.09, -1.092], [-8.74, 4.635, -1.092], [-4.37, 4.635, -1.092], [0.0, 4.635, -1.092], [-13.11, 4.635, -1.092], [-4.37, 0.0, 1.092], [0.0, 0.0, 1.092], [-13.11, 0.0, 1.092], [-8.74, 0.0, 1.092], [-6.555, 1.545, 1.092], [-2.185, 1.545, 1.092], [-15.295, 1.545, 1.092], [-10.925, 1.545, 1.092], [-2.185, 3.09, 3.278], [-15.295, 3.09, 3.278], [-10.925, 3.09, 3.278], [-6.555, 3.09, 3.278], [-4.37, 4.635, 3.278], [0.0, 4.635, 3.278], [-13.11, 4.635, 3.278], [-8.74, 4.635, 3.278], [0.0, 0.0, 5.463], [-13.11, 0.0, 5.463], [-8.74, 0.0, 5.463], [-4.37, 0.0, 5.463], [-2.185, 1.545, 5.463], [-15.295, 1.545, 5.463], [-10.925, 1.545, 5.463], [-6.555, 1.545, 5.463], [-15.276, 3.204, 7.552], [-13.001, 4.596, 7.574], [-8.699, 4.593, 7.59], [-4.366, 4.672, 7.676], [-10.85, 3.018, 7.672], [-6.531, 3.074, 7.697], [-2.243, 3.007, 7.722], [-0.107, 4.638, 7.718], [-15.377, 1.102, 9.178], [-12.944, 6.122, 9.773], [-4.432, 0.12, 9.831], [-8.8, 0.01, 9.696], [-10.872, 1.626, 9.934], [-0.217, 6.148, 10.08], [-6.654, 1.651, 10.042], [-2.266, 1.765, 10.13], [-16.932, 3.276, 10.528], [-13.903, 3.756, 10.945], [-4.743, 4.572, 11.834], [-15.036, 0.186, 11.959], [-9.319, 4.684, 11.903], [-7.044, 3.143, 12.558], [-0.06, 5.074, 12.826], [-9.871, 1.512, 12.963], [-6.855, 0.108, 13.064], [-17.192, 1.83, 13.145], [-12.666, 1.202, 13.361], [-2.446, 3.332, 13.207], [-12.108, 4.344, 13.351], [-15.189, 3.87, 13.426], [-3.996, 0.745, 13.728], [-8.844, 4.257, 14.829], [-1.502, 0.33, 15.056], [-5.792, 2.701, 15.435], [-14.236, 5.982, 15.478], [-17.177, 3.306, 15.808], [-8.902, 1.233, 15.855], [-11.17, 2.787, 15.82], [-11.147, 5.98, 15.818], [-3.845, 5.159, 16.034], [-14.086, 2.991, 16.159], [-6.579, 5.774, 16.189], [-2.684, 2.848, 16.176], [-16.792, 0.037, 16.828], [-8.953, 4.562, 18.204], [-1.851, 4.81, 18.341], [-12.388, 4.505, 18.236], [-3.956, 1.219, 18.355], [-10.788, 1.385, 18.427], [-5.301, 4.255, 18.526], [-7.309, 1.495, 18.483], [-14.464, 1.235, 18.606], [-0.548, 1.836, 18.742], [-15.747, 4.288, 18.788], [-5.525, 2.416, 21.301], [-3.711, 5.643, 21.24], [-8.999, 2.504, 21.162], [-7.229, 5.538, 21.128], [-12.536, 2.511, 21.157], [-10.699, 5.543, 21.101], [-16.043, 2.458, 21.411], [-14.156, 5.57, 21.355], [-2.115, 2.62, 21.388], [-0.228, 5.635, 21.317], [-5.502, 4.541, 23.903], [-3.759, 1.451, 24.024], [-8.954, 4.455, 23.89], [-7.263, 1.336, 23.944], [-12.438, 4.444, 23.951], [-10.745, 1.357, 23.808], [-16.019, 4.538, 23.99], [-14.234, 1.436, 23.955], [-2.011, 4.588, 24.059], [-0.256, 1.449, 24.05], [-5.553, 2.599, 26.618], [-3.838, 5.66, 26.662], [-9.012, 2.386, 26.599], [-7.325, 5.555, 26.83], [-12.406, 2.346, 26.607], [-10.714, 5.457, 26.569], [-15.908, 2.557, 26.764], [-14.242, 5.602, 26.535], [-1.926, 2.577, 26.656], [-0.23, 5.688, 26.767]]}}], "notes_on_the_results": {"notes": ["in cell 1 the two interfaces together are rich in the semiconductor's anions, as the search could choose among a face's endings and add atoms; a real contact with fewer to draw on could have another barrier", "in all of its cells the two crystals have mixed, so the interface isn't abrupt: the barrier there is that of the mixed layer found, and not of the contact's own crystal and face, and the interface energy includes the heat of that reaction, as far as this thin cell and short search let it go", "the search could add or remove atoms at the chemical potentials given, as if from a reservoir, and the interface energy includes what that gained; had the two crystals been their only source, with pure elements left over, the same cells would give −1.32 J/m², or less if those elements reacted in turn"]}, "run_times": ["structure search with the learned potential PET-MAD, 3 runs (124 to 175 atoms): 463 to 819 s each on 16 vCPUs (AMD EPYC, Intel Xeon).", "r²SCAN relaxation in our DFT code (124 atoms): 1,236 s on 16 vCPUs (AMD EPYC).", "r²SCAN single point in our DFT code (124 atoms): 684 s on 16 vCPUs (AMD EPYC).", "r²SCAN relaxation in our DFT code (175 atoms): 1,414 s on 60 vCPUs (AMD EPYC).", "r²SCAN single point in our DFT code (175 atoms): 257 s on 60 vCPUs (AMD EPYC)."]}